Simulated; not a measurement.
{"formula": "SrN", "space_group": "C2/m", "property": "relaxed structure and formation energy", "method": {"name": "r²SCAN", "program": "dft", "known_error": "On compounds other than oxides and halides in our tests, it missed measured formation enthalpies by 0.06 eV per atom and volumes by 1.6% on average. Its competing phases and elements may have used any of our builds. Put on one zero, their energies agreed within 0.13 meV per atom in nine of ten, but about one magnetic run in fifty ended in another state."}, "notes": ["A learned potential took the relaxation's first steps, and DFT finished it. No distortion of lower symmetry was looked for, except any that an order of spins or orbitals brings, so the crystal may be unstable against one.", "The hull is built from a list of measured and predicted phases of these elements, in the same method. Most of those were relaxed by a learned potential and then loosely by DFT, which in a few left the potential's cell as it was.", "A label such as Sr1 counts that element's sites, in the structure's order.", "The formation energy is relative to fcc Sr (ferromagnetic in r²SCAN, unlike the real metal; the moments lower that metal by about 8 meV per Sr atom) and N₂ molecules.", "Its gap is called direct or indirect in the zone of the magnetic cell, which is twice as large as the crystal's primitive cell and folds its bands.", "r²SCAN can choose the wrong magnetic order, or give one to a crystal that really has none."], "caution": "Some of these results are doubtful; see the notes after them.", "structure": {"cell": {"a": 13.492, "b": 3.79, "c": 6.705, "beta": 94.38}, "sites": [["Sr", "4i", 0.144, 0, 0.4115], ["Sr", "4i", 0.346, 0, 0.1121], ["N", "4i", 0.2545, 0, 0.7516], ["N", "4i", 0.4781, 0, 0.4156]], "relaxed_in": "r²SCAN", "before_relaxation": {"source": "a measured one from the Crystallography Open Database", "space_group": "C2/m", "cell": {"a": 13.46, "b": 3.81, "c": 6.723, "beta": 94.71}, "sites": [["Sr", "4i", 0.1441, 0, 0.408], ["Sr", "4i", 0.346, 0, 0.1074], ["N", "4i", 0.2559, 0, 0.7514], ["N", "4i", 0.4779, 0, 0.4167]]}}, "values": {"formation_energy_eV_per_atom": -0.679, "energy_above_hull_meV_per_atom": 0, "cohesive_energy_eV_per_atom": 3.97, "band_gap_eV": 0.57, "gap_is_direct": false, "least_direct_gap_eV": 0.66, "density_g_per_cm3": 3.95, "volume_Å3_per_atom": 21.37, "magnetic_order": "antiferromagnetic", "kind_of_order_is_decided_in_this_method": true, "net_moment_μB_per_formula_unit": 0.0, "dimensions_of_bonding": 3, "is_polar": false, "nearest_neighbours_Å": {"N–N": 1.24, "Sr–N": 2.54}, "neighbours": {"Sr1": "7 N at 2.62 to 2.94 Å", "Sr2": "4 N (2 at 2.54, 1 at 2.60 and 1 at 2.63 Å) [SrN₄, with angles of 94, 96 and 165°]", "N1": "6 Sr (2 at 2.54, 2 at 2.62 and 2 at 2.63 Å)", "N2": "1 N at 1.24 Å and 5 Sr (1 at 2.60, 2 at 2.82 and 2 at 2.94 Å)"}, "shortest_distances_of_other_pairs_Å": {"Sr–Sr": 3.46}, "lowest_mixture_of_other_formulas": [{"formula": "SrN2", "space_group": "I4/mmm", "share_of_atoms": 0.5, "formation_energy_eV_per_atom": -0.654, "structure_is_from": "the Materials Project"}, {"formula": "Sr2N", "space_group": "R-3m", "share_of_atoms": 0.5, "formation_energy_eV_per_atom": -0.683, "structure_is_from": "the Materials Project"}], "energy_above_that_mixture_meV_per_atom": -11}, "measured": ["Measured at an unlisted temperature: a = 13.460 Å, b = 3.810 Å, c = 6.723 Å and β = 94.71° (Auffermann et al., Angew. Chem. Int. ed. 40, 547, 2001; COD 1534681). The relaxed volume is 0.5% smaller. In the measured cell, the relaxed fractional coordinates put every atom within 0.04 Å of its measured place."], "notes_on_the_results": {"notes": ["Through its 7 N, Sr1 shares faces with 3 Sr, edges with 7 Sr, and corners with 7 Sr. Through its 4 N, Sr2 shares edges with 5 Sr, and corners with 9 Sr (Sr–N–Sr 96 to 176°).", "Learned potentials relaxed some other structures of this formula and put them higher, and DFT didn't calculate them. The nearest is in space group Fm-3m, and is estimated to lie about 415 meV per atom higher.", "The relaxed crystal is itself among the listed phases, one from the Materials Project, and the Materials Project or the COD lists a sample in its space group.", "Where a spin is spread over several atoms, as here, the gap in r²SCAN was typically about half of HSE06's in our tests."]}, "run_times": {"relaxation_and_ground_state": ["The learned potential PET-MAD, first guess at the structure, which DFT may not use (8 atoms): 8 s on 4 vCPUs (AMD EPYC).", "r²SCAN single point, 4 runs: from 9 s (8 atoms, 60 k-points, spin-polarised) to 55 s (8 atoms, 600 k-points, spin-polarised) on 4 vCPUs, summing to 1.7 min.", "r²SCAN single point, 9 runs (spin-polarised, light settings): from 9 s (8 atoms, 288 k-points) to 19 s (16 atoms, 144 k-points) on 16 vCPUs (AMD EPYC), summing to 1.7 min.", "r²SCAN relaxation (8 atoms, 240 k-points, spin-polarised, 6 steps): 28 s on 4 vCPUs (Intel Xeon 6975P-C).", "r²SCAN relaxation, 2 runs (spin-polarised): 4 s (16 atoms, 60 k-points, 6 steps) and 6 s (8 atoms, 600 k-points, 9 steps) on one H100 GPU.", "r²SCAN relaxation (8 atoms, 240 k-points, 7 steps): 10 s on 16 vCPUs (Intel Xeon).", "r²SCAN single point with band energies (16 atoms, 120 k-points, bands at 239 k-points, spin-polarised): 26 s on 16 vCPUs (AMD EPYC).", "r²SCAN single point with band energies (16 atoms, 120 k-points, bands at 30 k-points, spin-polarised): 3 s on one H100 GPU.", "Together these used 46 vCPU-minutes and 12 s of an H100."]}}